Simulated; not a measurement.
{"formula": "BaAg2IrF8", "space_group": "P2/m", "property": "electronic permittivity and Born charges", "method": {"name": "HSE06 perturbation theory, with the ions held, on the structure from r²SCAN, in its magnetic order", "program": "dft", "known_error": "In our tests of HSE06 on 15 magnetic insulators, beside four in which it gave no value or didn't finish, the electronic permittivity was typically 6% from the measured one, and no crystal's mean error was much over 10%, except in two compounds of Eu, whose values were 20 and 51% too high, but no tested crystal had a moment on a 4d or 5d metal."}, "notes": ["The indices and the reflectance, at normal incidence, hold well below the gap and above the vibrations, and the polarisability is by Clausius and Mossotti's relation. A single permittivity is a mean over directions, and the single index and the reflectance follow from the mean electronic permittivity. The principal indices are listed lowest first, and the birefringence is their spread.", "Tensors have x along a and y in the plane of a and b, and a Born tensor is that of the atom at its site's listed position, with a row for each direction of the field. An element's sites are numbered in the structure's order.", "The values leave out spin–orbit coupling.", "The remaining notes are on the crystal's structure and ground state.", "The magnetic orders were compared without spin–orbit coupling, which is strong on Ir, and can change which is lowest.", "r²SCAN can choose the wrong magnetic order, or give one to a crystal that really has none."], "caution": "Some of these results are doubtful; see the notes after them.", "values": {"electronic_permittivity": 2.69, "refractive_index": 1.64, "principal_refractive_indices": [1.604, 1.643, 1.671], "birefringence": 0.067, "reflectance_below_the_gap": 0.059, "electronic_polarisability_Å3_per_formula_unit": 16.2, "electronic_permittivity_tensor": [[2.63, 0, 0.1], [0, 2.7, 0], [0.1, 0, 2.73]], "born_charges_e": [{"site": "Ag", "mean": 1.37, "tensor": [[1.09, 0, -0.09], [0, 1.55, 0], [-0.19, 0, 1.48]]}, {"site": "Ba", "mean": 2.72, "tensor": [[2.98, 0, 0.06], [0, 2.96, 0], [0.08, 0, 2.22]]}, {"site": "Ir", "mean": 3.55, "tensor": [[3.44, 0, 0.51], [0, 3.54, 0], [0.72, 0, 3.67]]}, {"site": "F1", "mean": -1.32, "tensor": [[-1.35, 0, 0.04], [0, -1.38, 0], [0.08, 0, -1.22]]}, {"site": "F2", "mean": -1.06, "tensor": [[-1.39, 0, -0.79], [0, -0.53, 0], [-0.69, 0, -1.26]]}, {"site": "F3", "mean": -1.07, "tensor": [[-0.78, -0.3, 0.27], [-0.2, -1.45, 0.43], [0.2, 0.57, -0.97]]}]}, "structure": {"cell": {"a": 4.441, "b": 7.729, "c": 5.526, "beta": 97.59}, "sites": [["Ag", "2i", 0, 0.2521, 0], ["Ba", "1g", 0.5, 0, 0.5], ["Ir", "1h", 0.5, 0.5, 0.5], ["F", "2m", 0.0359, 0, 0.7587], ["F", "2n", 0.1223, 0.5, 0.2837], ["F", "4o", 0.4007, 0.3102, 0.7136]], "relaxed_in": "r²SCAN", "starting_structure": "a calculated one from the Alexandria database"}, "ground_state": {"method": "r²SCAN", "program": "dft", "energy_above_hull_meV_per_atom": 67, "magnetic_order": "antiferromagnetic"}, "notes_on_the_results": {"notes": ["Where the gap without exact exchange is narrow or closed, as it is here, HSE06's electronic permittivity can be far off.", "The structure's stability wasn't tested in HSE06. In PBEsol+U a vibration at Γ is imaginary, at 919i cm⁻¹.", "The remaining notes are on the crystal's structure and ground state.", "Without a U, the gap in r²SCAN of a compound with moments on an open d shell can be several times too narrow.", "Spin–orbit coupling takes the ground state's largest spin moment from 0.48 to 0.29 μB."]}, "run_times": {"this_property": ["HSE06 single point (24 atoms, 24 k-points, spin-polarised): 67 s on 16 vCPUs (AMD EPYC).", "HSE06 DFPT permittivity and Born charges with their ground state (24 atoms, 24 k-points, spin-polarised): 61 min on 32 vCPUs (Intel Xeon).", "Together these used 33 vCPU-hours."]}}